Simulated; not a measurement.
{"formula": "NaLaEuH6", "space_group": "P3", "property": "orbital make-up of the electronic states", "method": {"name": "r²SCAN, with Löwdin's projections of the states", "program": "our DFT code", "known_error": "In our tests on 61 crystals, our DFT code and VASP agreed within 0.05 eV on a centre and 1 point on a share nine times in ten, but another choice of orbitals often changes a share by 10 to 60% of itself, and typically moves a centre by 0.1 eV, or by 0.3 for an early metal's d and 0.7 for a metal's p."}, "notes": ["Our DFT code projects the states on free atoms' orbitals, made orthogonal by Löwdin's method, and our own script averages over energy, so counts and shares are approximate.", "A shell's centre is the mean energy of the middle 80% of its filled states, over all its element's atoms, and its marks are the means around their 10% and 90% points. Its count includes its share of the bonds, so a formally empty shell has one too.", "Energies are from the valence-band top, and states are counted down to −12 eV, or −17 for La 5d and Eu 5d. A shell may have gaps between its marks, so its centre is a mean and needn't be a level. Weight in a distant band can pull a mark far out, and the centre too.", "The shares of the highest filled and the lowest empty state are means over any states that are degenerate with them. Those within 0.3 eV can differ, since a flatter band nearby can outweigh that state.", "The rest of the states lies in shells that aren't named, such as most elements' outer s, or in no orbital, as between the atoms. Most metals' empty p shells aren't projected on, so their neighbours' counts and shares take in part of that weight.", "The d shells of La and Eu are wide enough to take in part of the neighbours' states, so their weight in the filled states can be too high.", "The f shell of La is empty in the free atom, so its count is mixed in from other states, and its weight in the filled states depends much on the projection.", "r²SCAN puts the empty f levels of La too low, so their share of the lowest empty states can be too high.", "These states are calculated without spin–orbit coupling, which would split Eu 4f.", "The remaining notes are on the crystal's structure and ground state.", "r²SCAN can make the volume of a compound of divalent Eu 5% too small.", "r²SCAN puts europium's filled 4f states too high, so the real gap may be much wider than r²SCAN's.", "r²SCAN can choose the wrong magnetic order, or give one to a crystal that really has none."], "values": {"filled_shells": {"La 5d": {"electrons_per_atom": 1.9, "centre_eV": -4.04, "lower_mark_eV": -4.8, "upper_mark_eV": -3.0}, "La 4f": {"electrons_per_atom": 0.2, "centre_eV": -3.63, "lower_mark_eV": -4.4, "upper_mark_eV": -1.6}, "Eu 5d": {"electrons_per_atom": 1.5, "centre_eV": -3.88, "lower_mark_eV": -4.7, "upper_mark_eV": -2.6}, "Eu 4f": {"electrons_per_atom": 6.9, "centre_eV": -0.1, "lower_mark_eV": -0.2, "upper_mark_eV": 0.0}, "H 1s": {"electrons_per_atom": 1.2, "centre_eV": -4.0, "lower_mark_eV": -5.2, "upper_mark_eV": -3.2}}, "shares_within_0.3_eV_of_the_valence_band_top_percent": {"Eu 4f": 97, "Eu 5d": 1, "La 5d": 1}, "shares_within_0.3_eV_of_the_conduction_band_bottom_percent": {"La 5d": 38, "Eu 5d": 35, "Eu 4f": 10, "La 4f": 8, "H 1s": 2, "the rest": 8}, "shares_of_the_highest_filled_state_percent": {"Eu 4f": 99, "Eu 5d": 1}, "shares_of_the_lowest_empty_state_percent": {"Eu 5d": 35, "La 5d": 35, "Eu 4f": 19, "La 4f": 4, "H 1s": 1, "the rest": 5}, "other_spins_edge_below_the_valence_band_top_eV": 2.88, "other_spins_edge_above_the_conduction_band_bottom_eV": 0.15, "top_and_bottom_have_opposite_spins": false}, "structure": {"cell": {"a": 6.047, "c": 3.799}, "sites": [["Na", "1a", 0, 0, 0], ["La", "1b", "1/3", "2/3", 0.3459], ["Eu", "1c", "2/3", "1/3", 0.8313], ["H", "3d", 0.095, 0.4109, 0.8468], ["H", "3d", 0.3799, 0.2944, 0.331]], "relaxed_in": "r²SCAN", "starting_structure": "a calculated one, made by putting other elements into a structure from the Materials Project or the Crystallography Open Database and relaxing it with the learned potential PET-OMat"}, "ground_state": {"method": "r²SCAN", "program": "our DFT code", "energy_above_hull_meV_per_atom": 9, "magnetic_order": "ferromagnetic"}, "run_times": {"this_property": ["Our DFT code, r²SCAN single point with density of states (9 atoms, 288 k-points, 1,815-point k-mesh for the density of states, spin-polarised): 21 s on 16 vCPUs (AMD EPYC)."]}}